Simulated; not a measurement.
{"formula": "Ba6Mg23", "space_group": "Fm-3m", "property": "magnetic moments under pressure", "method": {"name": "r²SCAN, from cells of slightly less and more volume with the shape and atoms relaxed, at 0 K", "program": "dft", "known_error": "In our tests of r²SCAN on three strongly magnetic metals, the net moment's fall with pressure was within 12% of the measured one in two of them, but three times too small in YFe₂, and in 29 crystals whose d ln m/d ln V was 1 or more, another meta-GGA found no magnetic order in half, and typically differed by a factor of two in the rest."}, "caution": "The crystal's structure or ground state is in some doubt; see the notes after the results.", "structure": {"cell": {"a": 15.213}, "sites": [["Ba", "24e", 0.2888, 0, 0], ["Mg", "4a", 0, 0, 0], ["Mg", "24d", 0, 0.25, 0.25], ["Mg", "32f", 0.1234, 0.1234, 0.1234], ["Mg", "32f", 0.3223, 0.3223, 0.3223]], "relaxed_in": "r²SCAN", "starting_structure": "a calculated one from the Materials Project"}, "values": {"log_moment_slope_with_log_volume": null, "hydrostatic_bulk_modulus_GPa": 25.8}, "ground_state": {"method": "r²SCAN", "program": "dft", "energy_above_hull_meV_per_atom": 0, "magnetic_order": "ferromagnetic", "kind_of_order_is_decided_in_this_method": false}, "notes_on_the_results": {"notes": ["With 2% less and more volume (steps of 0.02 in ln V), and the shape and atoms relaxed, in the same magnetic order, the pressure changes by +0.53 and −0.50 GPa, which is a bulk modulus of 25.8 GPa.", "The moments are too weak for a slope, at 0.035 μB per atom. From the squeezed cell to the stretched one, the integral of the spin density's size is 0.035, 0.035 and 0.036 μB per atom.", "The remaining notes are on the crystal's structure and ground state.", "The magnetic order is undecided, since a rougher run with opposed spins, which are slight within the atomic spheres, ended near or below parallel spins and wasn't followed up. DFT often gives a metal weak moments that the real one lacks, so this one's may not be real."]}, "run_times": {"this_property": ["r²SCAN relaxation in a fixed cell, 3 runs (29 atoms, 5×5×5 k-mesh, spin-polarised, 3 steps): 61 to 79 s each on 16 vCPUs (AMD EPYC), summing to 3.4 min."]}}